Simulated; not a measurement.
{"formula": "Y6IrGe2", "space_group": "P-62m", "property": "orbital make-up of the electronic states", "method": {"name": "r²SCAN, with Löwdin's projections of the states", "program": "our DFT code", "known_error": "In our tests on 61 crystals, our DFT code and VASP agreed within 0.05 eV on a centre and 1 point on a share nine times in ten, but another choice of orbitals often changes a share by 10 to 60% of itself, and typically moves a centre by 0.1 eV, or by 0.3 for an early metal's d and 0.7 for a metal's p."}, "notes": ["Our DFT code projects the states on free atoms' orbitals, made orthogonal by Löwdin's method, and our own script averages over energy, so counts and shares are approximate.", "A shell's centre is the mean energy of the middle 80% of its filled states, over all its element's atoms, and its marks are the means around their 10% and 90% points. Its count includes its share of the bonds, so a formally empty shell has one too.", "Energies are from the Fermi level, and states are counted down to −12 eV, or −17 for Y 4d, Ge 4s and Ge 4p. A shell may have gaps between its marks, so its centre is a mean and needn't be a level. Weight in a distant band can pull a mark far out, and the centre too.", "Densities of states are of both spins, and are converged to about 5%, except beside narrow peaks and in dips. Those at the Fermi level are averaged over about 0.1 eV, so beside a steep edge they take in its tail.", "The rest of the states lies in shells that aren't named, such as most elements' outer s, or in no orbital, as between the atoms. Most metals' empty p shells aren't projected on, so their neighbours' counts and shares take in part of that weight.", "The d shell of Y is wide enough to take in part of the neighbours' states, so its weight in the filled states and at the Fermi level can be too high.", "These states are calculated without spin–orbit coupling, which would split Ir 5d.", "The remaining notes are on the crystal's structure and ground state.", "r²SCAN can give a metal moments that are too large, or that the real one lacks, and can choose the wrong order."], "values": {"filled_shells": {"Y 4d": {"electrons_per_atom": 2.0, "centre_eV": -1.87, "lower_mark_eV": -4.7, "upper_mark_eV": -0.3}, "Ir 5d": {"electrons_per_atom": 8.0, "centre_eV": -2.79, "lower_mark_eV": -3.3, "upper_mark_eV": -2.1}, "Ge 4s": {"electrons_per_atom": 1.4, "centre_eV": -8.41, "lower_mark_eV": -8.8, "upper_mark_eV": -7.1}, "Ge 4p": {"electrons_per_atom": 3.3, "centre_eV": -2.2, "lower_mark_eV": -3.5, "upper_mark_eV": -1.0}}, "states_at_the_fermi_level_per_eV_per_atom": 0.58, "mean_states_per_eV_per_atom_in_ranges_from_the_fermi_level": {"−1.5 to 0 eV": 0.6, "−0.3 to 0 eV": 0.56, "0 to 0.3 eV": 0.77, "0 to 1.5 eV": 0.9}, "shares_at_the_fermi_level_percent": {"Y 4d": 78, "Ge 4p": 6, "Ir 5d": 5, "Ge 4s": 1, "the rest": 10}, "states_at_the_fermi_level_per_eV_per_atom_of_its_element": {"Y 4d": 0.68, "Ir 5d": 0.26, "Ge 4s": 0.016, "Ge 4p": 0.16}}, "structure": {"cell": {"a": 7.855, "c": 4.281}, "sites": [["Y", "3f", 0.4039, 0, 0], ["Y", "3g", 0.7476, 0, 0.5], ["Ir", "1a", 0, 0, 0], ["Ge", "2d", "1/3", "2/3", 0.5]], "relaxed_in": "r²SCAN", "starting_structure": "a calculated one from the Open Quantum Materials Database"}, "ground_state": {"method": "r²SCAN", "program": "our DFT code", "energy_above_hull_meV_per_atom": 62, "magnetic_order": "ferromagnetic"}, "notes_on_the_results": {"notes": ["Within 1.5 eV of the Fermi level the density of states, per eV and atom and averaged over about 0.1 eV, is highest (1.28) at +0.55 eV. It stays above half of that from +0.08 to +1.28 eV. Within 1.5 eV of the Fermi level it is lowest (0.28) at −1.20 eV."]}, "run_times": {"this_property": ["Our DFT code, r²SCAN single point with density of states (9 atoms, 200 k-points, 1,500-point k-mesh for the density of states, spin-polarised): 46 s on 16 vCPUs (AMD EPYC)."]}}